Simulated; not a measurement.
{"formula": "La2MnZn3Ge4", "space_group": "P-4m2", "property": "altermagnetism and spin splitting", "method": {"name": "r²SCAN", "program": "dft", "known_error": "Its classing of a given order agreed with a second analysis for all 137 antiferromagnets in our tests, so it is as sure as the calculated order and structure."}, "notes": ["In the calculated order, spins are opposed in all of the Mn–Mn pairs at 4.40 Å and in none at 6.22 Å. The real crystal's pattern can be another.", "The remaining notes are on the crystal's structure and ground state.", "r²SCAN can give a metal moments that are too large, or that the real one lacks, and can choose the wrong order."], "caution": "The crystal's structure or ground state is in some doubt; see the notes after the results.", "values": {"is_altermagnet": false, "largest_spin_moment_within_a_sphere_μB": 3.8}, "structure": {"cell": {"a": 4.399, "c": 10.26}, "sites": [["La", "2g", 0, 0.5, 0.2601], ["Mn", "1a", 0, 0, 0], ["Zn", "1b", 0.5, 0.5, 0], ["Zn", "2g", 0, 0.5, 0.6253], ["Ge", "1c", 0.5, 0.5, 0.5], ["Ge", "1d", 0, 0, 0.5], ["Ge", "2g", 0, 0.5, 0.8662]], "relaxed_in": "r²SCAN", "starting_structure": "a calculated one from the Alexandria database"}, "ground_state": {"method": "r²SCAN", "program": "dft", "energy_above_hull_meV_per_atom": 38, "magnetic_order": "antiferromagnetic"}, "notes_on_the_results": {"notes": ["It isn't an altermagnet, since a translation takes one spin's atoms to the other's, which makes the two spins' bands the same at every k-point. None of the orders that were searched is one.", "The remaining notes are on the crystal's structure and ground state.", "Against the structure on which the magnetic orders were first compared, the lowest one's relaxation strains the crystal by up to 1.9%."]}}